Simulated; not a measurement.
{"formula": "CoFe2F8", "space_group": "I-42m", "property": "orbital make-up of the electronic states", "method": {"name": "r²SCAN+U (U = 2.3 eV on Co and 2.5 eV on Fe), with Löwdin's projections of the states", "program": "our DFT code", "known_error": "In our tests on eleven compounds of Cr to Ni, VASP's U, which acts on other orbitals than our DFT code's, gave the d states 1 to 9 points more of the valence edge, in one made the lowest empty state another band's, and moved the d states' centre up by up to 0.4 eV and the anion's p down by up to 0.6 in the five where those were compared, while another choice of orbitals often changes a share by 10 to 60% of itself."}, "notes": ["Our DFT code projects the states on free atoms' orbitals, made orthogonal by Löwdin's method, and our own script averages over energy, so counts and shares are approximate.", "A shell's centre is the mean energy of the middle 80% of its filled states, over all its element's atoms, and its marks are the means around their 10% and 90% points. Its count includes its share of the bonds, so a formally empty shell has one too.", "What a shell has below the lowest energy that is counted, as in the 2s bands of N, O and F, is left out, so its count can be short.", "Energies are from the valence-band top, and states are counted down to −12 eV. A shell may have gaps between its marks, so its centre is a mean and needn't be a level. Weight in a distant band can pull a mark far out, and the centre too.", "The U lowers the filled states of the shell that it acts on and raises the empty ones, so these figures depend on its size.", "The shares of the highest filled and the lowest empty state are means over any states that are degenerate with them. Those within 0.3 eV can differ, since a flatter band nearby can outweigh that state.", "The rest of the states lies in shells that aren't named, such as most elements' outer s, or in no orbital, as between the atoms. Most metals' empty p shells aren't projected on, so their neighbours' counts and shares take in part of that weight.", "The remaining notes are on the crystal's structure and ground state.", "In our tests on five chlorides and bromides, the gap in r²SCAN with a U was up to 1.5 eV too narrow. We have tested no fluoride, whose gap may be several eV too narrow.", "r²SCAN+U can choose the wrong magnetic order, or give one to a crystal that really has none."], "caution": "The crystal's structure or ground state is in some doubt; see the notes after the results.", "structure": {"cell": {"a": 4.654, "c": 11.255}, "sites": [["Co", "2a", 0, 0, 0], ["Fe", "4e", 0, 0, 0.3227], ["F", "8i", 0.2052, 0.2052, 0.1904], ["F", "8i", 0.223, 0.223, 0.4289]], "relaxed_in": "r²SCAN+U (U = 2.3 eV on Co and 2.5 eV on Fe)", "starting_structure": "a calculated one from the Open Quantum Materials Database"}, "values": {"filled_shells": {"Co 3d": {"electrons_per_atom": 7.1, "centre_eV": -2.14, "lower_mark_eV": -5.2, "upper_mark_eV": -0.1}, "Fe 3d": {"electrons_per_atom": 5.5, "centre_eV": -6.39, "lower_mark_eV": -7.8, "upper_mark_eV": -2.5}, "F 2p": {"electrons_per_atom": 5.7, "centre_eV": -3.59, "lower_mark_eV": -6.0, "upper_mark_eV": -1.9}}, "shares_within_0.3_eV_of_the_valence_band_top_percent": {"Co 3d": 83, "F 2p": 16, "Fe 3d": 1, "the rest": 1}, "shares_within_0.3_eV_of_the_conduction_band_bottom_percent": {"Fe 3d": 91, "F 2p": 8, "the rest": 1}, "shares_of_the_highest_filled_state_percent": {"Co 3d": 79, "F 2p": 20}, "shares_of_the_lowest_empty_state_percent": {"Fe 3d": 93, "F 2p": 6, "the rest": 1}}, "ground_state": {"method": "r²SCAN+U", "program": "our DFT code", "energy_above_hull_meV_per_atom": 68, "magnetic_order": "antiferromagnetic"}, "notes_on_the_results": {"notes": ["The remaining notes are on the crystal's structure and ground state.", "The crystal's relaxation began in space group I-4 with 11 atoms in the primitive cell, and ended within 0.03 Å of the higher symmetry of space group I-42m.", "The electrons with a U may settle in several states, and this is the lowest that a search found in this cell."]}, "run_times": {"this_property": ["Our DFT code, r²SCAN+U single point with density of states (22 atoms, 108 k-points, 720-point k-mesh for the density of states, spin-polarised): 57 s on 16 vCPUs (AMD EPYC)."]}}